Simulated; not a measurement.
{"reaction": "SeMePh → SeMe + Ph", "what": "Loss of Ph from methyl(phenyl)selenium as a radical, in the gas", "ligands": {"Me": "methyl", "Ph": "phenyl"}, "about": "Each species is calculated as one uncharged molecule in vacuum, in its lowest form found, whatever its form in a real solid, liquid or vapour. Molecules are chosen to fill series, and some have never been made.", "series": ["Loss of Ph from MMePh as a radical, in the gas", "Loss of X from SeMeX as a radical, in the gas", "Loss of Ph from SePhZ as a radical, in the gas"], "method": {"program": "The DFT code, in Gaussian basis sets, with all electrons and scalar relativity (X2C).", "structures": "Shapes, conformers and spins were searched with the learned potential OrbMol-v2. The lowest few of each spin were then relaxed in PBE0-D3(BJ), which also gave the harmonic vibrations. That used x2c-TZVPPall on C and H, and the energies' basis on other atoms.", "energies": "Single points on those structures, each with a search for lower electronic states, in x2c-TZVPPall (quadruple zeta from K on) with added diffuse functions, and with no counterpoise correction. Open shells are unrestricted, and so is a singlet where that lowers it. Each species has the spin that is lowest in ωB97M-V, which is the main method. ωB97M(2) is a double hybrid.", "CCSD(T)": "On restricted Hartree–Fock orbitals, in x2c-TZVPPall, plus MP2's change on going to x2c-QZVPPall with added diffuse functions. Hf to Hg instead have cc-pwCVTZ-PP and cc-pwCVQZ-PP, with core potentials. The valence is correlated, with any shells just under it, and the rest is frozen. It isn't extrapolated to a complete basis.", "thermal_terms": "An ideal gas at 1 bar, of rigid rotors with PBE0-D3(BJ)'s unscaled harmonic vibrations. The entropy of modes under about 100 cm⁻¹ is damped by Grimme's formula. Only one conformer counts, so entropies and free energies of floppy molecules are rough. All the methods share these terms, and the spin–orbit shift.", "charges_and_bond_orders": "Intrinsic charges and spin populations come from the DFT code's own form of intrinsic atomic orbitals, and bond orders are Wiberg–Mayer indices in similar orbitals.", "spin_orbit_coupling": "Only degenerate radicals' first-order lowering is counted, from their PBE0 orbitals, or for a free atom from the DFT code's built-in PBE atom."}, "check_against_measurements": "This reaction counts as unchecked, as the check had too few cases like it. On 36 measured main-group bond enthalpies (nearly all to H, halogens or alkyls, and none of them to Ga or In), ωB97M-V is off by a mean of 10 kJ/mol (3.1%), and passes the marks that were set beforehand.", "check_of_the_search": "Of 139 random reactions that were searched again, with 2.5 times the effort and other random starts, 0 of 263 species and 2 of 32 saddles came out over 4 kJ/mol lower. The largest fall in a barrier was 41 kJ/mol (13%). The reaction enthalpies moved by a mean of 0.1 kJ/mol (0.04%). That leaves out 1 whose repeat hadn't ended.", "products_less_reactants": {"enthalpy_at_298_K_kJ_per_mol": {"ωB97M-V": 306.3, "PBE0-D3(BJ)": 306.6, "r²SCAN-D4": 292.5, "ωB97M(2)": 318.3, "CCSD(T)": 311.6}, "agreement": "The 5 values agree on its sign. They span 26 kJ/mol, or 8% of ωB97M-V's.", "its_parts_kJ_per_mol": {"ωB97M-V electronic energy": 329.4, "spin–orbit shift": -10.4, "PBE0-D3(BJ) zero-point energy": -14.4, "heating to 298 K": 1.7}, "PBE0-D3(BJ)_entropy_at_298_K_J_per_mol_K": 170, "ωB97M-V_Gibbs_energy_at_1_bar_kJ_per_mol": {"298 K": 256, "500 K": 221, "700 K": 186}, "D3(BJ)_dispersion's_part_of_PBE0's_value_kJ_per_mol": 13.0}, "the_broken_bond_in_PBE0-D3(BJ)": {"ligand": "Ph", "distances_Å": {"Se–C": 1.901}, "bond_order": 1.04, "relaxed_force_constant_N_per_m": 292, "ligand's_intrinsic_charge_e": -0.15, "ligand's_Bader_charge_e": -0.19, "electronic_energy_to_part_the_unrelaxed_fragments_kJ_per_mol": 338, "their_relaxation_afterwards_kJ_per_mol": {"the rest": 0, "the ligand": -9}}, "ceilings_on_the_rate": {"method": "A rough ceiling, as no path was searched: the equilibrium constant, times the rate at which the two products would rejoin if every collision of hard spheres 5 Å across did so, and at most kT/h. A barrier to rejoining, a change of spin or the need to line up makes the real rate lower, perhaps by powers of ten. It's the forward rate alone, in the high-pressure limit, so a small molecule at a reactor's pressure can be far slower, and a surface far faster. The rates aren't checked against measurements, and an error of 10 kJ/mol changes one 8-fold at 300 °C. The methods share their entropies, whose error can be tenfold too, and isn't in the spread.", "200 °C": {"log10_of_the_rate_per_s": {"ωB97M-V": -15.1, "PBE0-D3(BJ)": -15.1, "r²SCAN-D4": -13.6, "ωB97M(2)": -16.4, "CCSD(T)": -15.7}, "spread_across_methods_in_powers_of_ten": 2.8, "in_ωB97M-V": {"set_by": "the products' parting", "ΔH_kJ_per_mol": 305, "log10_of_the_prefactor_of_exp(−ΔH/RT)_per_s": 18.6}}, "300 °C": {"log10_of_the_rate_per_s": {"ωB97M-V": -9.2, "PBE0-D3(BJ)": -9.2, "r²SCAN-D4": -8.0, "ωB97M(2)": -10.3, "CCSD(T)": -9.7}, "spread_across_methods_in_powers_of_ten": 2.3, "in_ωB97M-V": {"set_by": "the products' parting", "ΔH_kJ_per_mol": 304, "log10_of_the_prefactor_of_exp(−ΔH/RT)_per_s": 18.5}}, "400 °C": {"log10_of_the_rate_per_s": {"ωB97M-V": -5.1, "PBE0-D3(BJ)": -5.1, "r²SCAN-D4": -4.0, "ωB97M(2)": -6.0, "CCSD(T)": -5.5}, "spread_across_methods_in_powers_of_ten": 2.0, "in_ωB97M-V": {"set_by": "the products' parting", "ΔH_kJ_per_mol": 303, "log10_of_the_prefactor_of_exp(−ΔH/RT)_per_s": 18.5}}}, "species": [{"species": "SeMePh", "name": "methyl(phenyl)selenium", "formula": "C7H8Se", "spin": "singlet", "starts_relaxed": {"by the learned potential": 24, "by DFT, until clearly higher": 3}, "in_PBE0-D3(BJ)": {"bonds_to_the_centre": [{"ligand": "Me", "count": 1, "distances_Å": {"Se–C": 1.934}, "bond_order": 1.02, "relaxed_force_constant_N_per_m": 270, "ligand's_intrinsic_charge_e": -0.06}, {"ligand": "Ph", "count": 1, "distances_Å": {"Se–C": 1.901}, "bond_order": 1.04, "relaxed_force_constant_N_per_m": 292, "ligand's_intrinsic_charge_e": -0.15}], "angles_degrees": {"C–Se–C": [100]}, "centre's_charge_e": {"intrinsic": 0.21, "Bader": 0.26}, "dipole_moment_D": 1.19, "highest_filled_level_eV": -5.9, "orbital_gap_eV": 5.54, "zero_point_energy_kJ_per_mol": 337.3, "entropy_at_298_K_J_per_mol_K": 372, "strongest_harmonic_infrared_bands_[cm⁻¹,km/mol]": [[713, 29], [753, 42], [1520, 34], [1651, 42], [3216, 23]], "atoms_Å": "Se 0.000 0.000 0.000; C 0.874 1.396 -1.013; H 0.196 2.231 -1.179; H 1.781 1.726 -0.512; H 1.133 0.945 -1.970; C -0.053 2.269 1.826; C -0.385 2.877 3.029; C -1.058 2.174 4.014; C -1.403 0.848 3.788; C -1.078 0.234 2.592; C -0.399 0.942 1.602; H 0.474 2.838 1.073; H -0.111 3.913 3.192; H -1.314 2.654 4.951; H -1.932 0.287 4.549; H -1.353 -0.801 2.425"}}, {"species": "SeMe", "name": "methylselenium", "formula": "CH3Se", "spin": "doublet", "⟨S²⟩_in_ωB97M-V": 0.753, "starts_relaxed": {"by the learned potential": 16, "by DFT, until clearly higher": 3}, "in_PBE0-D3(BJ)": {"bonds_to_the_centre": [{"ligand": "Me", "count": 1, "distances_Å": {"Se–C": 1.932}, "bond_order": 1.06, "relaxed_force_constant_N_per_m": 264, "ligand's_intrinsic_charge_e": -0.04}], "centre's_charge_e": {"intrinsic": 0.04, "Bader": 0.06}, "centre's_intrinsic_spin_population": 0.99, "dipole_moment_D": 1.49, "highest_filled_level_eV": -6.3, "orbital_gap_eV": 2.54, "zero_point_energy_kJ_per_mol": 92.3, "entropy_at_298_K_J_per_mol_K": 254, "strongest_harmonic_infrared_bands_[cm⁻¹,km/mol]": [[520, 29], [1366, 6], [1459, 12], [3056, 5], [3144, 7]], "atoms_Å": "Se 0.000 0.000 0.000; C -0.362 -0.458 -1.841; H -1.317 -0.046 -2.160; H 0.434 0.002 -2.432; H -0.327 -1.535 -1.984"}}, {"species": "Ph", "name": "phenyl radical", "formula": "C6H5", "smiles": "[c]1ccccc1", "spin": "doublet", "⟨S²⟩_in_ωB97M-V": 0.759}], "run_times": ["search over shapes, conformers and spins, with the learned potential OrbMol-v2, 3 runs (5 to 16 atoms): 17 to 60 s each on 4 vCPUs (AMD EPYC).", "PBE0-D3(BJ) relaxations and vibrations, in the DFT code (16 atoms): 191 s on 8 vCPUs (AMD EPYC).", "single points in four functionals, with PBE0's charges and bond orders, in the DFT code (16 atoms): 112 s on 8 vCPUs (AMD EPYC).", "PBE0-D3(BJ) relaxations and vibrations, in the DFT code, 2 runs (5 to 11 atoms): 28 to 79 s each on 4 vCPUs (AMD EPYC).", "single points in four functionals, with PBE0's charges and bond orders, in the DFT code, 2 runs (5 to 11 atoms): 34 to 41 s each on 4 vCPUs (AMD EPYC).", "CCSD(T) in a triple-zeta basis, and MP2 in a quadruple-zeta one, in the DFT code, 2 runs (11 to 16 atoms): 76 to 321 s each on 16 vCPUs (AMD EPYC).", "CCSD(T) in a triple-zeta basis, and MP2 in a quadruple-zeta one, in the DFT code (5 atoms): 53 s on 4 vCPUs (AMD EPYC).", "PBE0-D3(BJ) single points of the two unrelaxed fragments, in the DFT code (5 atoms): 10 s on 4 vCPUs (AMD EPYC)."]}